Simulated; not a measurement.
{"formula": "Ba6RhSe2Br3", "space_group": "C2/m", "property": "electric field gradients and quadrupole couplings", "method": {"name": "r²SCAN+rVV10", "program": "dft", "known_error": "In our tests on 74 crystals, none a known magnet or with a U, 83 quadrupole couplings lay typically 10% from the measured ones, but small ones can be far off, and in four salts with nearly degenerate d orbitals Fe's Mössbauer splittings were mostly 1.6 to 3 times too large."}, "notes": ["The gradients are those of the magnetic state, whose order, uneven filling of the orbitals or slight distortion can give a site a gradient or an asymmetry that the structure's symmetry forbids. An NQR line leaves out the hyperfine field of that order, which would split it.", "The remaining notes are on the crystal's structure and ground state.", "r²SCAN+rVV10 can give a metal moments that are too large, or that the real one lacks, and can choose the wrong order."], "caution": "Some of these results are doubtful; see the notes after them.", "structure": {"cell": {"a": 8.158, "b": 13.91, "c": 8.133, "beta": 109.93}, "sites": [["Ba", "4i", 0.2437, 0, 0.7653], ["Ba", "8j", 0.2269, 0.1544, 0.2179], ["Rh", "2a", 0, 0, 0], ["Se", "4g", 0, 0.3338, 0], ["Br", "2d", 0, 0.5, 0.5], ["Br", "4h", 0, 0.1801, 0.5]], "relaxed_in": "r²SCAN+rVV10", "starting_structure": "a calculated one from the Alexandria database"}, "values": {"sites": null}, "ground_state": {"method": "r²SCAN+rVV10", "program": "dft", "energy_above_hull_meV_per_atom": 18, "magnetic_order": "ferromagnetic"}, "notes_on_the_results": {"notes": ["The gradients are for atoms at rest. Vzz is the tensor's principal value of largest size, in 10²¹ V/m², and η its asymmetry. C_Q is the size of eQVzz/h, for ⁷⁹Br, which has spin 3/2 and Q = +308.7 mb (Stone, IAEA, INDC(NDS)-0833, 2021). A site's number counts its element's sites in the structure's order. None is given as a value, since a gradient at Br didn't settle.", "The gradient at Br1 didn't settle, since its Vzz of about −1.55 changes by 0.84 on a coarser mesh of k-points.", "At Br2, Vzz = −1.29 at 39° to its shortest bond (to Ba) and η = 0.65, so ⁷⁹Br has C_Q = 9.61 MHz and its NQR line at 5.13 MHz. A coarser mesh of k-points changes it by 18%.", "By Löwdin's projections, Br2's p orbital along the axis of Vzz holds 1.79 electrons, and the two across it 1.80 each on average. These counts move charge from anions to cations, so they compare only between sites with like neighbours, and to about 0.03 electron. In our tests an imbalance of under 0.2 electron followed the gradient poorly.", "Vzz at other sites: Ba1 −3.74, Ba2 +4.08, Rh −11.6 (with η = 0.80, so of unsure sign), Se +2.02. Vzz at Ba2 and Rh is unsure, since it changes much with the k-points.", "At another element's site that isn't called unsure, a coarser mesh of k-points may change the gradient by up to a quarter, or by 0.04 × 10²¹ V/m² where it is small."]}, "run_times": {"this_property": ["r²SCAN+rVV10 single point with electric field gradients (12 atoms, 8×8×8 k-mesh, spin-polarised): 6.2 min on 32 vCPUs (Intel Xeon).", "r²SCAN+rVV10 single point with electric field gradients (12 atoms, 6×6×6 k-mesh, spin-polarised): 4.4 min on 16 vCPUs (Intel Xeon).", "r²SCAN+rVV10 single point (12 atoms, 6×6×6 k-mesh, spin-polarised): 84 s on 16 vCPUs (AMD EPYC).", "Together these used 4.9 vCPU-hours."]}}